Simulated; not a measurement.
{"formula": "NaHf2Te4", "space_group": "P2/m", "property": "relaxed structure and formation energy", "method": {"name": "r²SCAN+rVV10", "program": "our DFT code"}, "notes": ["A learned potential took the relaxation's first steps, and DFT finished it. No distortion of lower symmetry was looked for, except any that an order of spins or orbitals brings, so the crystal may be unstable against one.", "The values with spin–orbit coupling rest on a further run, with no atom moved. All the others leave it out.", "The hull is built from a list of measured and predicted phases of these elements, in the same method. Most of those were relaxed by a learned potential and then loosely by DFT, which in a few left the potential's cell as it was.", "In our tests the cohesive energies of 22 transition metals missed by 0.4 eV per atom on average, and a compound carries its elements' errors in proportion.", "The states at the Fermi level are averaged over about 0.1 eV.", "A label such as Hf1 counts that element's sites, in the structure's order.", "The formation energy is relative to bcc Na, hcp Hf and trigonal Te.", "Our list of phases has no other structure of this formula, so none was compared."], "structure": {"cell": {"a": 6.925, "b": 4.01, "c": 7.673, "beta": 90.05}, "sites": [["Na", "1a", 0, 0, 0], ["Hf", "1c", 0, 0, 0.5], ["Hf", "1h", 0.5, 0.5, 0.5], ["Te", "2m", 0.3361, 0, 0.2735], ["Te", "2n", 0.17, 0.5, 0.7271]], "relaxed_in": "r²SCAN+rVV10", "before_relaxation": {"source": "a calculated one from the Alexandria database", "space_group": "P2/m", "cell": {"a": 6.937, "b": 4.029, "c": 7.96, "beta": 90.25}, "sites": [["Na", "1a", 0, 0, 0], ["Hf", "1c", 0, 0, 0.5], ["Hf", "1h", 0.5, 0.5, 0.5], ["Te", "2m", 0.3355, 0, 0.2802], ["Te", "2n", 0.1692, 0.5, 0.7215]]}}, "values": {"formation_energy_eV_per_atom": -1.009, "energy_above_hull_meV_per_atom": 0, "cohesive_energy_eV_per_atom": 4.51, "band_gap_eV": 0.0, "states_at_fermi_level_per_eV_per_atom": 0.35, "unenhanced_sommerfeld_coefficient_mJ_per_K2_per_mol_of_atoms": 0.83, "density_g_per_cm3": 6.94, "volume_Å3_per_atom": 30.44, "magnetic_order": "none", "formation_energy_with_spin_orbit_eV_per_atom": -1.001, "band_gap_with_spin_orbit_eV": 0.0, "states_at_fermi_level_with_spin_orbit_per_eV_per_atom": 0.36, "dimensions_of_bonding": 3, "is_polar": false, "nearest_neighbours_Å": {"Hf–Te": 2.88, "Na–Te": 3.13}, "neighbours": {"Na": "6 Te at 3.13 Å [NaTe₆ octahedron, angles 80 to 100°]", "Hf1": "6 Te (4 at 2.90 and 2 at 2.91 Å) [HfTe₆ octahedron]", "Hf2": "6 Te at 2.88 Å [HfTe₆ octahedron, angles 87 to 93°]", "Te1": "3 Hf (2 at 2.88 and 1 at 2.91 Å) and 1 Na at 3.13 Å", "Te2": "3 Hf (1 at 2.88 and 2 at 2.90 Å) and 2 Na at 3.13 Å"}, "shortest_distances_of_other_pairs_Å": {"Na–Hf": 3.84}, "lowest_mixture_of_other_formulas": [{"formula": "Hf5Te8", "space_group": "C2/m", "share_of_atoms": 0.413, "formation_energy_eV_per_atom": -0.935, "structure_is_by_analogy": true}, {"formula": "Na2HfTe3", "space_group": "C2/m", "share_of_atoms": 0.381, "formation_energy_eV_per_atom": -1.092, "structure_is_from": "Alexandria"}, {"formula": "NaHf4Te8", "space_group": "C2/m", "share_of_atoms": 0.206, "formation_energy_eV_per_atom": -0.996, "structure_is_by_analogy": true}], "energy_above_that_mixture_meV_per_atom": -2}, "repeats": [{"of": "relaxation and ground state", "report": ["VASP relaxed NaHf₂Te₄ again in r²SCAN+rVV10, from our DFT code's structure but with its own starting spins, with VASP's own PAW files and energies of the elements. Our DFT code's values are in brackets.", "It has space group P2/m, with a = 6.909 Å (6.925 Å), b = 4.015 Å (4.010 Å), c = 7.667 Å (7.673 Å), β = 90.07° (90.05°), and no atom shifted by more than 0.007 Å within the cell.", "Formation energy: −1.010 eV per atom (−1.009).", "Volume: 30.39 Å³ per atom (30.44).", "Gap: 0.00 eV (0.00)."], "run_times": {"this_calculation": ["The learned potential PET-OMat, finite-difference Hessian to precondition DFT's relaxation, 3 runs (7 atoms): 10 to 12 s each on 4 vCPUs (AMD EPYC), summing to 33 s."]}}], "notes_on_the_results": {"notes": ["Through its 6 Te, Na shares faces with 2 Hf, edges with 2 Na, and corners with 12 Hf. Through its 6 Te, Hf1 shares faces with 2 Na, edges with 6 Hf, and corners with 4 Na. Through its 6 Te, Hf2 shares edges with 6 Hf, and corners with 8 Na.", "The relaxed crystal is itself among the listed phases, one from Alexandria.", "No lower state came from starting with parallel or opposed spins. The first, coarse run had moments, which died in the relaxation."], "on_the_method": {"known_error": "On compounds with a large volume per atom in our tests, it missed measured formation enthalpies by 0.06 eV per atom and volumes by 1.7% on average. Its competing phases and elements may have used any of our builds. Put on one zero, their energies agreed within 0.13 meV per atom in nine of ten, but about one magnetic run in fifty ended in another state."}}, "run_times": {"relaxation_and_ground_state": ["The learned potential PET-MAD, first guess at the structure, which DFT may not use (7 atoms): 10 s on 4 vCPUs (AMD EPYC).", "Our DFT code, r²SCAN+rVV10 single point, 4 runs (7 atoms): from 15 s (180 k-points, light settings) to 23 s (168 k-points, light settings) on 4 vCPUs (Intel Xeon), summing to 71 s.", "Our DFT code, r²SCAN+rVV10 single point, 9 runs: from 8 s (7 atoms, 168 k-points, spin-polarised, light settings) to 32 s (14 atoms, 96 k-points, spin-polarised, light settings) on 16 vCPUs (Intel Xeon), summing to 2.4 min.", "Our DFT code, r²SCAN+rVV10 relaxation, 2 runs (7 atoms, 168 k-points, spin-polarised, 5 steps): 13 to 23 s each on 16 vCPUs.", "Our DFT code, r²SCAN+rVV10 single point with band energies (7 atoms, 210 k-points, bands at 303 k-points): 16 s on 16 vCPUs (Intel Xeon).", "Our DFT code, r²SCAN+rVV10 single point with density of states (7 atoms, 105 k-points, 840-point k-mesh for the density of states): 14 s on 16 vCPUs (Intel Xeon).", "Our DFT code, r²SCAN+rVV10+SOC single point with density of states (7 atoms, 105 k-points, 840-point k-mesh for the density of states): 64 s on 16 vCPUs (Intel Xeon).", "Together these used 78 vCPU-minutes."]}}